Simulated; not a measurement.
{"formula": "La2SnAs4", "space_group": "P-4m2", "property": "electric field gradients and quadrupole couplings", "method": {"name": "r²SCAN+rVV10", "program": "dft", "known_error": "In our tests on 74 crystals, 83 quadrupole couplings of various elements lay typically 10% from the measured ones, and within 25% four times in five, though small ones can be far off."}, "notes": ["The gradients are for atoms at rest. Vzz is the tensor's principal value of largest size. A coupling is the size of eQVzz/h, for the isotope's tabulated quadrupole moment Q (Stone, IAEA, INDC(NDS)-0833, 2021). A site's number counts its element's sites in the structure's order.", "Spin–orbit coupling is left out, which can move the gradients at and beside Sn. In our tests it moved some heavy elements' by next to nothing, and Bi's in Bi₂Se₃ by over half."], "caution": "Some of these results are doubtful; see the notes after them.", "values": {"sites": {"La": {"Vzz_1e21_V_per_m2": 4.76, "asymmetry": 0.02, "isotope": "139La", "quadrupole_coupling_size_MHz": 23.7, "highest_NQR_line_MHz": 5.09}, "Sn": {"Vzz_1e21_V_per_m2": -3.52, "asymmetry": 0.0}, "As1": {"Vzz_1e21_V_per_m2": -30.3, "asymmetry": 0.0, "Vzz_axis": "along c", "isotope": "75As", "quadrupole_coupling_size_MHz": 228, "highest_NQR_line_MHz": 114}, "As2": {"Vzz_1e21_V_per_m2": -28.5, "asymmetry": 0.0, "Vzz_axis": "along c", "isotope": "75As", "quadrupole_coupling_size_MHz": 215, "highest_NQR_line_MHz": 107}, "As3": {"Vzz_1e21_V_per_m2": -17.6, "asymmetry": 0.9, "Vzz_axis": "at right angles to c", "isotope": "75As", "quadrupole_coupling_size_MHz": 133, "highest_NQR_line_MHz": 74.7}}}, "structure": {"cell": {"a": 4.047, "c": 11.134}, "sites": [["La", "2g", 0, 0.5, 0.2856], ["Sn", "1a", 0, 0, 0], ["As", "1c", 0.5, 0.5, 0.5], ["As", "1d", 0, 0, 0.5], ["As", "2g", 0, 0.5, 0.8239]], "relaxed_in": "r²SCAN+rVV10", "starting_structure": "a calculated one from the Alexandria database"}, "ground_state": {"method": "r²SCAN+rVV10", "program": "dft", "energy_above_hull_meV_per_atom": 121, "magnetic_order": "none"}, "notes_on_the_results": {"notes": ["By Löwdin's projections, As1's p orbital along the axis of Vzz holds 1.41 electrons, and the two across it 1.01 each on average; As2's p orbital along the axis of Vzz holds 1.40 electrons, and the two across it 1.02 each on average; As3's p orbital along the axis of Vzz holds 1.43 electrons, and the two across it 1.16 each on average. These counts move charge from anions to cations, so they compare only between sites with like neighbours, and to about 0.03 electron. In our tests such counts followed large changes of a gradient, but not always those of about 10%.", "At La and Sn, a coarser mesh of k-points may change the gradient by up to a quarter, or by 0.04 × 10²¹ V/m² where it is small.", "Where the asymmetry is near 1, Vzz's sign and axis say little."]}, "run_times": {"this_property": ["r²SCAN+rVV10 single point with electric field gradients (7 atoms, 2,250 k-points): 13 s on 16 vCPUs (AMD EPYC).", "r²SCAN+rVV10 single point with electric field gradients (7 atoms, 968 k-points): 60 s on 4 vCPUs (Intel Xeon).", "r²SCAN+rVV10 single point (7 atoms, 486 k-points): 52 s on 4 vCPUs (Intel Xeon).", "Together these used 11 vCPU-minutes."]}}